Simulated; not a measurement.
{"step": "MoOCl3* → MoCl3* + O*", "covered_by": "Al*, 16 in the cell, or 14.3 a nm²", "face": "Mo(110)", "about": "Part of a network of reactions for the thermal atomic layer deposition of Mo on itself. The slab was cut from the crystal at rev-vdW-DF2's lattice (a = 3.149 Å), and is 6.7 Å thick, with its lowest 50% of atoms held. In rev-vdW-DF2's tests of this slab with Cl, CO and an adatom, a finer k-mesh than the energies' moved an energy of adsorption by up to 0.03 eV (1.5%), a wider cell (where the site was the same) by 0.02 eV (0.8%), and more held layers by 0.02 eV (0.9%), where the percentages are of those energies' mean size. ", "method": "Plane-wave PAW DFT in our DFT code. rev-vdW-DF2 made the structures and vibrations, from starts that learned potentials proposed, and r²SCAN+rVV10, optB88-vdW and RPBE are single points on those structures. optB88-vdW is close kin to rev-vdW-DF2, so their agreement shows little. RPBE has no dispersion, so it binds large fragments too weakly, to the slab and to each other. A star marks what is adsorbed. Energies are electronic, with no zero-point energy unless they say so. PET-MAD ran with D3 dispersion. The slab is Mo64, with its lowest 32 atoms held, in a cell of 1.12 nm² by 25 Å, with a dipole correction. Its k-mesh is 2×2 shifted for structures and 3×3 for energies, which are extrapolated from a Gaussian smearing of 0.2 eV. Each energy had a search for lower electronic states. rev-vdW-DF2's also tested for a magnet, and the other methods have spin only where it found one. In a bond or a structure the slab's atoms are marked (s) and the layer's (l), and z is from the slab's highest atom under the layer alone. Atoms count as bonded within 1.22 times the sum of their covalent radii plus 0.1 Å, and hollows of different stacking aren't told apart. Wavenumbers are with the slab held still, so by the reduced mass the stretch of a bond to one of its atoms is too low, by up to about half where that atom is much the lighter. The layer is held still too, so the stretch of a heavy atom's bond to one of its light atoms can be several times too low. The layer serves as the surface. Its atoms stay near their places in the lowest arrangement found in which all touch the slab, and none of the slab's moves by over about 1.8 Å. Each energy is taken against that layer alone. Whatever the equation names is added to the whole layer. Whether such a layer would form, or last at a process's temperature, isn't tested here. Each reactant and product is at its lowest found, in a cell of its own with the whole layer.", "the_layer_alone_in_rev-vdW-DF2": {"copies_by_their_bonds": {"Al to 3 Mo": 16}, "contacts_of_bonding_length_between_copies": {"Al–Al": 48}}, "search": "The learned potential PET-MAD began 18 scans and 40 guesses with the bonds half made, and refined the lowest. DFT tried 3 of its lowest paths, and a lower one may exist. Moves between sites are taken to be faster than the step.", "known_errors": ["Against 15 barriers of small molecules on Ru, Rh, Ir and NiAl, derived from measurements (three are those of functionals that match molecular beams, one of them RPBE), the mean absolute error was 0.41 eV (46% of the mean size) in rev-vdW-DF2, 0.50 (55%) in r²SCAN+rVV10, 0.35 (39%) in optB88-vdW and 0.16 (18%) in RPBE. On average rev-vdW-DF2 put the 7 from the gas 0.56 eV (77%) too low, the 5 splittings on the surface 0.29 eV (31%) too low and the 3 recombinations 0.28 eV (22%) too high. In rev-vdW-DF2, 29 differences between them of over 0.2 eV (0.87 on average) were 58% off, and 86% had the right sign. So rev-vdW-DF2 missed our pass mark (0.2 eV and 25%, with differences under 50% off and 85% right in sign). RPBE met it. Trends between faces are barely tested. No measured case had a halogen, a precursor or a large ligand, or was on Mo or a silicide.", "In all 26 whole reactions that were checked against tabulated enthalpies (of metal halides, carbonyls and RuO₄), all four methods put the way from the gaseous precursor to the film too far uphill, by a mean 1.6 to 1.9 eV a molecule (47% to 57% of the mean size). Their spread doesn't show this error, and how it's shared among the steps is unknown.", "That check is of clean faces. Among spectators only two values were checked, water's binding among O on Ru and CO's barrier to burning among O on Rh (with 0.44 of a layer, against the measured 0.5), and the mean absolute error was 0.18 eV (20% of the mean size) in rev-vdW-DF2, 0.33 (37%) in r²SCAN+rVV10, 0.18 (21%) in optB88-vdW and 0.27 (30%) in RPBE. These are too few for a pass.", "A lower arrangement may exist. A fragment that is no step's reactant has seldom had such a start.", "Of 161 random states and tops on covered faces, a search twice as long from another seed found one lower by over 0.1 eV for 29 (18%), by 1.12 eV at most, and only a higher one for 25. It found one for 1 of the 2 that had none.", "In 14 random cases with no spin in the narrower cells, VASP's r²SCAN+rVV10 gave the saddles' heights over their two ends within 0.008 eV of this program's on average (1.0% of their mean size), and 0.04 eV at worst."], "outcome": "The top is a saddle that was converged on DFT's forces, with a negative curvature along its mode. DFT relaxations from its two sides gave the structures before and after it. Those could stop at 0.05 eV/Å, so either may be a shelf and no true minimum.", "top_above_the_reactants_eV": {"covered": {"rev-vdW-DF2": 0.3, "r²SCAN+rVV10": 0.23, "optB88-vdW": 0.25, "RPBE": 0.38, "range": "0.15 eV, 52% of their mean size (0.07 eV without RPBE)"}, "clean": {"rev-vdW-DF2": 0.57, "r²SCAN+rVV10": 0.62, "optB88-vdW": 0.53, "RPBE": 0.46}}, "top_above_the_free_molecule_eV": {"covered": {"rev-vdW-DF2": -3.18, "r²SCAN+rVV10": -3.63, "optB88-vdW": -3.26, "RPBE": -1.6, "range": "2.03 eV, 70% of their mean size (0.45 eV without RPBE)", "signs": "agree"}, "clean": {"rev-vdW-DF2": -4.8, "r²SCAN+rVV10": -5.2, "optB88-vdW": -4.75, "RPBE": -2.72}}, "rise_of_the_top_from_the_clean_face_eV": {"rev-vdW-DF2": 1.62, "r²SCAN+rVV10": 1.57, "optB88-vdW": 1.49, "RPBE": 1.12, "range": "0.50 eV, 34% of their mean size (0.13 eV without RPBE)", "signs": "agree"}, "rates": {"about": "By transition-state theory, at kT/h over the highest in free energy of the top and the two sides, with no tunnelling, diffusion or count of equivalent paths. Where two fragments meet, a constant is per site, and is to be multiplied by both coverages. The adsorbate's atoms vibrate harmonically on a rigid slab, with imaginary modes and those under 50 cm⁻¹ raised to that, which understates the entropy of what is loosely bound. They leave out the layer's own vibrations and the entropy of its arrangements. The products apart have no energy here, so no rise to them is counted.", "°C": [200, 300, 400], "forward": {"rev-vdW-DF2_zero_point_change_to_the_top_eV": -0.03, "rev-vdW-DF2_prefactor_over_the_top_at_300_°C_per_s": "4.5e+12", "log10_rate_constant_per_s": {"rev-vdW-DF2": [9.7, 10.3, 10.6], "r²SCAN+rVV10": [10.5, 10.9, 11.2], "optB88-vdW": [10.3, 10.7, 11.0], "RPBE": [8.9, 9.6, 10.1], "range": [1.6, 1.3, 1.1], "range_without_RPBE": [0.8, 0.6, 0.6]}}, "from_the_gas": {"about": "Of an ideal gas that is trapped at every collision, and then either leaves or takes this step, on 15 sites a nm².", "collisions_per_site_and_s_at_10_Pa": [5500.0, 5000.0, 4600.0], "log10_chance_per_collision": {"rev-vdW-DF2": [0.0, 0.0, 0.0], "r²SCAN+rVV10": [0.0, 0.0, 0.0], "optB88-vdW": [0.0, 0.0, 0.0], "RPBE": [0.0, 0.0, 0.0], "range": [0.0, 0.0, 0.0], "range_without_RPBE": [0.0, 0.0, 0.0]}}}, "in_rev-vdW-DF2": {"apart": {"MoOCl3*": "Mo to 4 Al; Cl to 1 Al (×2); O to 1 Al"}, "along_the_path": {"before": {"eV_against_the_top_on_the_structures_mesh": -0.09, "parting_Mo1–O5_Å": 2.28, "bonded": "Mo to 4 Al; Cl to 1 Al (×3); O to 2 Al"}, "top": {"eV_against_the_top_on_the_structures_mesh": 0.0, "parting_Mo1–O5_Å": 2.62, "bonded": "Mo to 4 Al; Cl to 1 Al (×3); O to 2 Al"}, "after": {"eV_against_the_top_on_the_structures_mesh": -0.84, "parting_Mo1–O5_Å": 3.71, "bonded": "Mo to 4 Al; Cl to 2 Al; Cl to 1 Al (×2); O to 3 Al"}}, "at_the_top": {"bonds_to_the_slab_Å": {"Mo1–Al(l)": [2.54, 2.64, 2.66, 2.9], "Cl2–Al(l)": [2.47], "Cl3–Al(l)": [2.56], "Cl4–Al(l)": [2.33], "O5–Al(l)": [1.82, 1.83]}, "own_bonds_Å": {"Mo1–Cl2": 2.44, "Mo1–Cl3": 2.38, "Mo1–Cl4": 2.49}, "bader_charge_e": -3.94, "bader_charges_e": {"Mo1": -0.23, "Cl2": -0.67, "Cl3": -0.66, "Cl4": -0.74, "O5": -1.64}, "work_function_eV": {"the_layer_alone": 4.59, "with_it": 4.81}, "moment_of_the_cell_μB": 0.8, "wavenumbers_cm-1": "78i 44 69 89 97 109 129 140 174 188 267 290 313 447 485", "structure_Å": "Mo1 0.00 0.00 4.08; Cl2 1.16 2.03 4.76; Cl3 1.93 -1.28 4.63; Cl4 -2.08 1.26 4.61; O5 -0.84 -2.39 3.43; Al(l) -1.10 -1.16 2.10; Al(l) -1.77 1.46 2.31; Al(l) 0.95 1.75 2.32; Al(l) 1.60 -0.80 2.14; Al(l) 0.01 -3.57 2.34"}}, "notes": ["Past the top further bonds part, to give MoCl2* + Cl* + O*, so the path doesn't end at the equation's products."], "doubts": ["Some of these results are doubtful; see the notes after them."], "notes_on_the_results": {"doubts": ["On PET-MAD 49 of 112 starts of MoOCl3* broke up, so it may split as it lands. Its state is only the lowest that stayed whole.", "In rev-vdW-DF2 1 of 5 starts of MoOCl3* on the clean face didn't stay as they were. The lowest of those became MoOCl2* + Cl*, 0.23 eV below the given state, which may be short-lived.", "On PET-MAD 60 of 64 starts of MoOCl3* on the clean face broke up, so it may split as it lands. Its state is only the lowest that stayed whole."]}, "run_times": ["a search for a fragment's layers with the learned potential PET-MAD (82 atoms): 610 s on 16 vCPUs (AMD EPYC).", "anneals by molecular dynamics, and relaxations with a learned potential, and not DFT (80 atoms): 119 s on one shared H100.", "relaxations with a learned potential, and not DFT (80 atoms): 1 s on one shared H100.", "rev-vdW-DF2 relaxation of a slab in our DFT code, 3 runs (80 atoms): 33 to 107 s each on 16 vCPUs (AMD EPYC, Intel Xeon).", "rev-vdW-DF2 single point on a slab in our DFT code, with a search for lower electronic states, 4 runs (80 to 85 atoms): 21 to 521 s each on 16 vCPUs (AMD EPYC, Intel Xeon).", "a search for a fragment's poses with the learned potential PET-MAD (85 atoms): 940 s on 16 vCPUs (AMD EPYC).", "a search for a step's saddles with the learned potential PET-MAD (85 atoms): 782 s on 16 vCPUs (Intel Xeon).", "rev-vdW-DF2 search for a saddle and its ends in our DFT code, with the learned potential PET-MAD choosing the steps (85 atoms): 4,342 s on 16 vCPUs (Intel Xeon).", "r²SCAN+rVV10 single point on a slab in our DFT code, with a search for lower electronic states, 2 runs (80 to 85 atoms): 193 to 738 s each on 16 vCPUs (AMD EPYC, Intel Xeon).", "optB88-vdW single point on a slab in our DFT code, with a search for lower electronic states, 2 runs (80 to 85 atoms): 53 to 382 s each on 16 vCPUs (AMD EPYC, Intel Xeon).", "RPBE single point on a slab in our DFT code, with a search for lower electronic states, 2 runs (80 to 85 atoms): 50 to 298 s each on 16 vCPUs (AMD EPYC).", "rev-vdW-DF2 force constants of an adsorbate by finite differences in our DFT code (85 atoms): 1,026 s on 16 vCPUs (AMD EPYC)."]}